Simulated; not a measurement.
{"step": "Ru(PhEt)(chd)* → Ru(PhEt)* + chd*", "covered_by": "CO*, 12 in the cell, or 7.5 a nm²", "abbreviations": {"PhEt": "ethylbenzene, C8H10", "chd": "1,3-cyclohexadiene, C6H8"}, "face": "Ru(0001)", "about": "Part of a network of reactions for the thermal atomic layer deposition of Ru on itself. The slab was cut from the crystal at rev-vdW-DF2's lattice (a = 2.711, c = 4.276 Å), and is 6.4 Å thick, with its lowest 50% of atoms held. In rev-vdW-DF2's tests of this slab with Cl, CO and an adatom, a finer k-mesh than the energies' moved an energy of adsorption by up to 0.01 eV (0.5%), a wider cell (where the site was the same) by 0.01 eV (0.6%), and more held layers by 0.07 eV (3.3%), where the percentages are of those energies' mean size.", "method": "Plane-wave PAW DFT in our DFT code. rev-vdW-DF2 made the structures and vibrations, from starts that learned potentials proposed, and r²SCAN+rVV10, optB88-vdW and RPBE are single points on those structures. optB88-vdW is close kin to rev-vdW-DF2, so their agreement shows little. RPBE has no dispersion, so it binds large fragments too weakly, to the slab and to each other. A star marks what is adsorbed. Energies are electronic, with no zero-point energy unless they say so. PET-MAD ran with D3 dispersion. The slab is Ru100, with its lowest 50 atoms held, in a cell of 1.59 nm² by 27.5 Å, with a dipole correction. Its k-mesh is 2×2 shifted for structures and 3×3 shifted for energies, which are extrapolated from a Gaussian smearing of 0.2 eV. Each energy had a search for lower electronic states. rev-vdW-DF2's also tested for a magnet, and the other methods have spin only where it found one. In a bond or a structure the slab's atoms are marked (s) and the layer's (l), and z is from the slab's highest atom under the layer alone. Atoms count as bonded within 1.22 times the sum of their covalent radii plus 0.1 Å, and hollows of different stacking aren't told apart. Wavenumbers are with the slab held still, so by the reduced mass the stretch of a bond to one of its atoms is too low, by up to about half where that atom is much the lighter. The layer is held still too, so the stretch of a heavy atom's bond to one of its light atoms can be several times too low. The layer's copies are spectators, and whatever the equation names is added to them. Every structure has that same count, which stay whole on the slab but are arranged anew, and its energy is taken against the layer alone, as its own search arranged it, which needn't be the lowest way. What is added can squeeze the spectators into the rest of a small cell, which can cost more than on a wide face at this coverage. Only a metal atom that is added, bare or in a complex, may bond to spectators, and not if one of its ligands is their like. Any other bond to one counts as another species, and so as another step. Whether such a layer would form, or last at a process's temperature, isn't tested here. Each reactant and product is at its lowest found, in a cell of its own with the whole layer. But Ru(PhEt)(chd)* was sought by landing the free molecule, so a lower form may lie behind a barrier. A path may pass through such a form, and the values still count from the given one.", "the_layer_alone_in_rev-vdW-DF2": {"copies_by_their_bonds": {"C to 1 Ru": 9, "C to 3 Ru": 3}}, "search": "The learned potential PET-MAD began 64 scans, tried tops in 144 further arrangements of the spectators, and refined the lowest. DFT tried 3 of its lowest paths, and a lower one may exist. Moves between sites, of the spectators too, are taken to be faster than the step.", "known_errors": ["Against 15 barriers of small molecules on Ru, Rh, Ir and NiAl, derived from measurements (three are those of functionals that match molecular beams, one of them RPBE), the mean absolute error was 0.41 eV (46% of the mean size) in rev-vdW-DF2, 0.50 (55%) in r²SCAN+rVV10, 0.35 (39%) in optB88-vdW and 0.16 (18%) in RPBE. On average rev-vdW-DF2 put the 7 from the gas 0.56 eV (77%) too low, the 5 splittings on the surface 0.29 eV (31%) too low and the 3 recombinations 0.28 eV (22%) too high. In rev-vdW-DF2, 29 differences between them of over 0.2 eV (0.87 on average) were 58% off, and 86% had the right sign. So rev-vdW-DF2 missed our pass mark (0.2 eV and 25%, with differences under 50% off and 85% right in sign). RPBE met it. Trends between faces are barely tested. No measured case had a halogen, a precursor or a large ligand, or was on Mo or a silicide.", "In all 26 whole reactions that were checked against tabulated enthalpies (of metal halides, carbonyls and RuO₄), all four methods put the way from the gaseous precursor to the film too far uphill, by a mean 1.6 to 1.9 eV a molecule (47% to 57% of the mean size). Their spread doesn't show this error, and how it's shared among the steps is unknown.", "That check is of clean faces. Among spectators only two values were checked, water's binding among O on Ru and CO's barrier to burning among O on Rh (with 0.44 of a layer, against the measured 0.5), and the mean absolute error was 0.18 eV (20% of the mean size) in rev-vdW-DF2, 0.33 (37%) in r²SCAN+rVV10, 0.18 (21%) in optB88-vdW and 0.27 (30%) in RPBE. These are too few for a pass.", "A lower arrangement may exist. A fragment that is no step's reactant has seldom had such a start.", "Of 161 random states and tops on covered faces, a search twice as long from another seed found one lower by over 0.1 eV for 29 (18%), by 1.12 eV at most, and only a higher one for 25. It found one for 1 of the 2 that had none.", "In 14 random cases with no spin in the narrower cells, VASP's r²SCAN+rVV10 gave the saddles' heights over their two ends within 0.008 eV of this program's on average (1.0% of their mean size), and 0.04 eV at worst."], "outcome": "On the lowest proposed path DFT couldn't converge this step's saddle, so the barrier is only an estimate, which may be too high or too low. The top is no stationary point: DFT relaxed it with its reacting coordinates held where PET-MAD's path was highest, and with springs on any other bond within the adsorbate that was about to part. Its distances from the slab were held too, as a first relaxation slid away from that point or was otherwise unsound. ", "in_rev-vdW-DF2": {"apart": {"Ru(PhEt)(chd)*": "C to 1 Ru (×4)"}, "at_the_top": {"bonds_to_the_slab_Å": {"C20–Ru(s)": [2.04, 2.17, 2.5], "H21–Ru(s)": [1.81], "C22–Ru(s)": [2.25], "C24–Ru(s)": [2.34, 2.39], "C32–Ru(s)": [2.27]}, "own_bonds_Å": {"C2–C6": 1.53, "Ru1–C9": 2.39, "C6–C9": 1.51, "Ru1–C10": 2.22, "C9–C10": 1.43, "Ru1–C12": 2.21, "C10–C12": 1.42, "Ru1–C14": 2.21, "C12–C14": 1.42, "Ru1–C16": 2.33, "C14–C16": 1.42, "Ru1–C18": 2.45, "C9–C18": 1.41, "C16–C18": 1.42, "Ru1–C20": 1.97, "Ru1–H21": 1.81, "C20–H21": 1.3, "C20–C22": 1.48, "C22–C24": 1.5, "C24–C26": 1.52, "C26–C29": 1.53, "Ru1–C32": 2.15, "C20–C32": 1.62, "C29–C32": 1.52}, "bader_charge_e": 0.2, "bader_charges_e": {"Ru1": 0.64, "C2": 0.03, "C6": 0.06, "C9": -0.05, "C10": -0.09, "C12": -0.08, "C14": -0.07, "C16": -0.07, "C18": -0.06, "C20": -0.36, "C22": -0.17, "C24": -0.19, "C26": 0.05, "C29": 0.06, "C32": -0.28}, "work_function_eV": {"the_layer_alone": 6.45, "with_it": 4.84}, "wavenumbers_cm-1": "178i 13i 52 62 70 77 98 108 148 163 187 197 221 244 251 266 282 308 331 364 373 377 386 457 479 519 526 584 598 625 636 658 677 703 752 774 813 819 829 857 866 909 925 935 956 958 962 973 983 986 1005 1013 1032 1046 1073 1076 1102 1135 1149 1153 1170 1181 1184 1216 1229 1238 1281 1281 1294 1311 1320 1357 1374 1401 1402 1421 1429 1437 1442 1449 1491 1512 2613 2704 2889 2902 2927 2943 2974 2979 3015 3016 3045 3045 3085 3099 3108 3109 3135", "to_the_nearest_spectators_Å": ["H31–O(l) 2.17", "H28–O(l) 2.23", "H17–O(l) 2.26"]}}, "notes": ["The clean face's top is no saddle.", "In RPBE the reactant lies above the free molecule at this structure, so barriers and rates from that state mean little there."], "run_times": ["a search for a fragment's layers with the learned potential PET-MAD (162 atoms): 6,387 s on 16 vCPUs (Intel Xeon).", "anneals by molecular dynamics, and relaxations with a learned potential, and not DFT (124 atoms): 108 s on one shared H100.", "relaxations with a learned potential, and not DFT (124 atoms): 2 s on one shared H100.", "rev-vdW-DF2 relaxation of a slab in our DFT code, 4 runs (124 atoms): 232 to 694 s each on 16 vCPUs (AMD EPYC).", "rev-vdW-DF2 single point on a slab in our DFT code, with a search for lower electronic states, 3 runs (124 atoms): 91 to 3,045 s each on 16 vCPUs (AMD EPYC, Intel Xeon).", "a search for a fragment's poses with the learned potential PET-MAD (133 atoms): 677 s on 16 vCPUs (AMD EPYC).", "a search for a step's saddles with the learned potential PET-MAD, 2 runs (133 to 157 atoms): 5,981 to 12,869 s each on 16 vCPUs (AMD EPYC).", "a search for a fragment's poses among spectators with the learned potential PET-MAD (157 atoms): 751 s on 16 vCPUs (Intel Xeon).", "rev-vdW-DF2 search for a saddle and its ends in our DFT code, with the learned potential PET-MAD choosing the steps, 2 runs (157 atoms): 18,827 to 39,096 s each on 16 vCPUs (Intel Xeon).", "r²SCAN+rVV10 single point on a slab in our DFT code, with a search for lower electronic states, 2 runs (124 to 157 atoms): 1,090 to 1,275 s each on 16 vCPUs (Intel Xeon).", "optB88-vdW single point on a slab in our DFT code, with a search for lower electronic states, 2 runs (124 to 157 atoms): 215 to 313 s each on 16 vCPUs (Intel Xeon).", "RPBE single point on a slab in our DFT code, with a search for lower electronic states, 2 runs (124 to 157 atoms): 226 to 228 s each on 16 vCPUs (Intel Xeon).", "rev-vdW-DF2 relaxation of a held top in our DFT code, with the learned potential PET-MAD choosing the steps, 2 runs (157 atoms): 449 to 2,456 s each on 16 vCPUs (Intel Xeon).", "a run of our DFT code that needed more memory (157 atoms): 685 s on 16 vCPUs (Intel Xeon).", "rev-vdW-DF2 single point on a slab in our DFT code, with a search for lower electronic states (157 atoms): 795 s on 32 vCPUs (Intel Xeon).", "rev-vdW-DF2 force constants of an adsorbate by finite differences in our DFT code, 6 runs (157 atoms): 2,279 to 4,363 s each on 16 vCPUs (Intel Xeon)."]}